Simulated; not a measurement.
{"formula": "Ti2PtZn2", "space_group": "I4/mmm", "property": "altermagnetism and spin splitting", "method": {"name": "r²SCAN", "program": "dft", "known_error": "Its classing of a given order agreed with a second analysis for all 137 antiferromagnets in our tests, so it is as sure as the calculated order and structure."}, "notes": ["The values leave out spin–orbit coupling.", "The remaining notes are on the crystal's structure and ground state.", "r²SCAN can give a metal moments that are too large, or that the real one lacks, and can choose the wrong order."], "values": {"is_altermagnet": false, "largest_spin_moment_within_a_sphere_μB": 0.73}, "structure": {"cell": {"a": 2.823, "c": 18.954}, "sites": [["Ti", "4e", 0, 0, 0.3988], ["Pt", "2a", 0, 0, 0], ["Zn", "4e", 0, 0, 0.2042]], "relaxed_in": "r²SCAN", "starting_structure": "a calculated one from the Alexandria database"}, "ground_state": {"method": "r²SCAN", "program": "dft", "energy_above_hull_meV_per_atom": 73, "magnetic_order": "antiferromagnetic"}, "notes_on_the_results": {"notes": ["In the calculated order, spins are parallel out to 2.82 Å, and opposed in all of the Ti–Ti pairs at 3.84 Å and in none at 3.99 Å. The real crystal's pattern can be another.", "It isn't an altermagnet, since an inversion takes one spin's atoms to the other's, which makes the two spins' bands the same at every k-point. None of the orders that were searched is one."]}}